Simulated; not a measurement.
{"formula": "C40H24F4N2O8Rh2", "space_group": "P-1", "property": "relaxed structure and formation energy", "method": {"name": "r²SCAN+rVV10", "program": "dft", "known_error": "On molecular and organic crystals with hydrogen in our tests, none with a Hubbard U, it put 14 formation energies 0.1 eV per atom below their measured enthalpies, and made volumes 5% too small, on average. Its competing phases and elements may have used any of our builds. Put on one zero, their energies agreed within 0.13 meV per atom in nine of ten, but about one magnetic run in fifty ended in another state."}, "notes": ["The hull is built from a list of measured and predicted phases of these elements, in the same method. Most of those were relaxed by a learned potential and then loosely by DFT, which in a few left the potential's cell as it was.", "In our tests the cohesive energies of 22 transition metals missed by 0.4 eV per atom on average, and a compound carries its elements' errors in proportion.", "The formation energy leaves out zero-point energy, which matters with so much hydrogen.", "An organic compound can lie far above the hull and still keep, since its bonds change only over high barriers.", "The groups are judged by their atoms' distances, and leave out bonds to metals.", "A label such as H1 counts that element's sites, in the structure's order.", "The formation energy is relative to N₂ molecules, H₂ molecules, fcc Rh, graphite, O₂ molecules and F₂ molecules.", "Our list of phases has no other structure of this formula, so none was compared."], "caution": "Some of these results are doubtful; see the notes after them.", "values": {"formation_energy_eV_per_atom": -0.28, "energy_above_hull_meV_per_atom": 264, "cohesive_energy_eV_per_atom": 5.43, "band_gap_eV": 1.04, "gap_is_direct": true, "least_direct_gap_eV": 1.04, "density_g_per_cm3": 1.66, "volume_Å3_per_atom": 11.76, "magnetic_order": "none", "covalent_groups_of_non_metals_per_formula_unit": {"C12H8N2": 1, "C7H4FO2": 4}, "dimensions_of_bonding": 1, "is_polar": false, "nearest_neighbours_Å": {"H–C": 1.08, "C–O": 1.27, "C–F": 1.34, "N–C": 1.35, "C–C": 1.37, "Rh–O": 2.03}, "neighbours": {"N": "2 C at 1.35 Å (117° apart) and 1 Rh at 2.29 Å", "H1, H2, H3, H4, H5, H6, H7, H8, H9, H10, H11 and H12": "1 C at 1.08 Å", "Rh": "4 O (3 at 2.03 and 1 at 2.04 Å), 1 N at 2.29 Å and 1 Rh at 2.41 Å", "C1, C3, C5, C6, C8, C9, C11, C12, C13, C15, C16 and C17": "1 H at 1.08 Å and 2 C at 1.37 to 1.42 Å (C–C–C 118 to 121°)", "C2 and C7": "1 N at 1.35 Å and 2 C at 1.42 to 1.44 Å", "C4 and C18": "1 F at 1.34 to 1.35 Å and 2 C at 1.38 to 1.39 Å", "C10 and C19": "3 C at 1.40 to 1.48 Å", "C14 and C20": "2 O at 1.27 Å (125 to 126° apart) and 1 C at 1.48 Å", "O1, O2, O3 and O4": "1 C at 1.27 Å and 1 Rh at 2.03 to 2.04 Å (C–O–Rh 119 to 120°)", "F1 and F2": "1 C at 1.34 to 1.35 Å"}, "lowest_mixture_of_other_formulas": [{"formula": "C", "share_of_atoms": 0.494}, {"formula": "H2O", "space_group": "R-3", "share_of_atoms": 0.206, "formation_energy_eV_per_atom": -1.067, "structure_is_from": "the Materials Project"}, {"formula": "NH4HF2", "space_group": "Pmna", "share_of_atoms": 0.15, "formation_energy_eV_per_atom": -1.183, "structure_is_from": "the Materials Project"}, {"formula": "(H3O)F", "space_group": "Pnma", "share_of_atoms": 0.062, "formation_energy_eV_per_atom": -1.363, "structure_is_from": "the Materials Project"}, {"formula": "NH4HCO3", "space_group": "Pccn", "share_of_atoms": 0.062, "formation_energy_eV_per_atom": -0.965, "structure_is_from": "the Materials Project"}, {"formula": "Rh", "share_of_atoms": 0.025}], "energy_above_that_mixture_meV_per_atom": 264}, "structure": {"cell": {"a": 9.747, "b": 10.83, "c": 11.181, "alpha": 66.22, "beta": 66.35, "gamma": 65.05}, "sites": [["N", "2i", 0.1508, 0.4694, 0.0141], ["H", "2i", 0.0143, 0.8496, 0.1302], ["H", "2i", 0.0999, 0.4497, 0.5734], ["H", "2i", 0.1458, 0.9165, 0.8149], ["H", "2i", 0.1405, 0.4847, 0.2446], ["H", "2i", 0.2483, 0.0736, 0.6635], ["H", "2i", 0.276, 0.1501, 0.1417], ["H", "2i", 0.2606, 0.2276, 0.4252], ["H", "2i", 0.2964, 0.7456, 0.6154], ["H", "2i", 0.3631, 0.3826, 0.6041], ["H", "2i", 0.3058, 0.9053, 0.3775], ["H", "2i", 0.3856, 0.3854, 0.814], ["H", "2i", 0.4357, 0.9198, 0.0835], ["Rh", "2i", 0.3818, 0.4826, 0.0085], ["C", "2i", 0.0189, 0.9574, 0.8341], ["C", "2i", 0.0171, 0.5095, 0.1105], ["C", "2i", 0.0257, 0.5136, 0.2325], ["C", "2i", 0.0585, 0.1221, 0.1697], ["C", "2i", 0.0703, 0.9153, 0.1338], ["C", "2i", 0.1082, 0.4504, 0.667], ["C", "2i", 0.1357, 0.4573, 0.9048], ["C", "2i", 0.2209, 0.0829, 0.1392], ["C", "2i", 0.2581, 0.4127, 0.6841], ["C", "2i", 0.2343, 0.8711, 0.1042], ["C", "2i", 0.2716, 0.4146, 0.8002], ["C", "2i", 0.3085, 0.9556, 0.1065], ["C", "2i", 0.3473, 0.113, 0.6011], ["C", "2i", 0.33, 0.7357, 0.0687], ["C", "2i", 0.3544, 0.1991, 0.4692], ["C", "2i", 0.3948, 0.7865, 0.5539], ["C", "2i", 0.3994, 0.8745, 0.4224], ["C", "2i", 0.4713, 0.077, 0.6522], ["C", "2i", 0.4828, 0.25, 0.391], ["C", "2i", 0.4886, 0.3416, 0.2499], ["O", "2i", 0.257, 0.6659, 0.063], ["O", "2i", 0.3794, 0.3617, 0.2032], ["O", "2i", 0.3984, 0.6065, 0.8135], ["O", "2i", 0.4781, 0.6992, 0.0467], ["F", "2i", 0.0292, 0.7573, 0.7943], ["F", "2i", 0.465, 0.9911, 0.7797]], "relaxed_in": "r²SCAN+rVV10", "before_relaxation": {"source": "a measured one from the Crystallography Open Database", "space_group": "P-1", "cell": {"a": 9.897, "b": 10.936, "c": 11.346, "alpha": 66, "beta": 66.17, "gamma": 65.29}, "sites": [["N", "2i", 0.147, 0.456, 0.017], ["H", "2i", 0.0449, 0.8391, 0.1428], ["H", "2i", 0.0824, 0.4386, 0.5981], ["H", "2i", 0.1118, 0.953, 0.7897], ["H", "2i", 0.1325, 0.4854, 0.2419], ["H", "2i", 0.2435, 0.082, 0.6373], ["H", "2i", 0.2676, 0.1377, 0.1506], ["H", "2i", 0.2715, 0.2233, 0.4114], ["H", "2i", 0.3245, 0.7489, 0.6002], ["H", "2i", 0.3317, 0.3698, 0.6254], ["H", "2i", 0.3552, 0.8911, 0.3744], ["H", "2i", 0.3607, 0.3778, 0.8156], ["H", "2i", 0.4241, 0.9292, 0.0839], ["Rh", "2i", 0.3827, 0.4864, 0.006], ["C", "2i", 0.002, 0.977, 0.816], ["C", "2i", 0.02, 0.505, 0.115], ["C", "2i", 0.033, 0.513, 0.23], ["C", "2i", 0.066, 0.112, 0.186], ["C", "2i", 0.09, 0.9, 0.144], ["C", "2i", 0.094, 0.442, 0.676], ["C", "2i", 0.13, 0.452, 0.904], ["C", "2i", 0.222, 0.077, 0.149], ["C", "2i", 0.241, 0.402, 0.692], ["C", "2i", 0.246, 0.864, 0.107], ["C", "2i", 0.261, 0.405, 0.804], ["C", "2i", 0.314, 0.953, 0.11], ["C", "2i", 0.331, 0.116, 0.589], ["C", "2i", 0.338, 0.734, 0.066], ["C", "2i", 0.347, 0.2, 0.455], ["C", "2i", 0.412, 0.783, 0.552], ["C", "2i", 0.431, 0.868, 0.418], ["C", "2i", 0.442, 0.079, 0.656], ["C", "2i", 0.475, 0.25, 0.385], ["C", "2i", 0.491, 0.338, 0.243], ["O", "2i", 0.265, 0.669, 0.06], ["O", "2i", 0.377, 0.38, 0.2], ["O", "2i", 0.401, 0.61, 0.813], ["O", "2i", 0.482, 0.701, 0.037], ["F", "2i", 0.021, 0.771, 0.775], ["F", "2i", 0.426, 0.994, 0.787]]}}, "measured": ["Measured at 195 K: a = 9.897 Å, b = 10.936 Å, c = 11.346 Å, α = 66.00°, β = 66.17° and γ = 65.29° (Kosaka et al., Chemical Communications (Cambridge, United Kingdom), 2013; COD 7108851). The relaxed volume is 3.8% smaller. In the measured cell, the relaxed fractional coordinates put the farthest atom 0.48 Å from its measured place. One Rh atom's nearest N in the measured crystal lies at 2.44 Å, and in the relaxed one those two lie 2.29 Å apart. One C atom's 2 nearest O in the measured crystal lie at a mean of 1.24 Å, and in the relaxed one the same atoms lie at a mean of 1.27 Å. Either the calculation or the measurement may be at fault, since published coordinates are often much less sure than the cell."], "notes_on_the_results": {"notes": ["DFT reaches this structure both by itself and after a learned potential has taken the relaxation's first steps. No distortion of lower symmetry was looked for, except any that an order of spins or orbitals brings, so the crystal may be unstable against one.", "The strongest bonds, judged by their lengths, form chains, and the shortest contact between those is H–H at 2.12 Å. Between atoms other than H it is C–F at 2.81 Å.", "No moments survive from a start with parallel spins.", "The band gap is direct, at the zone-boundary point k = (0, 0.5, 0). The valence bands are as high at Γ, to within 0.01 eV. Here k is in the reciprocal axes of the conventional cell.", "In our tests on compounds of Rh, Ir, Pd, Pt or Au with oxygen or a halogen, so narrow a gap in r²SCAN+rVV10 was typically 45 to 65% narrower than HSE06's, which may itself be too wide."]}, "run_times": {"relaxation_and_ground_state": ["The learned potential PET-MAD, first guess at the structure, which DFT may not use (80 atoms): 76 s on 4 vCPUs (AMD EPYC).", "r²SCAN+rVV10 single point, 2 runs (80 atoms, 12 k-points, spin-polarised): 22 to 26 s each on 16 vCPUs (AMD EPYC).", "r²SCAN+rVV10 relaxation, 3 runs (80 atoms): from 41 s (48 k-points, 2 steps) to 53 s (12 k-points, 13 steps) on 16 vCPUs (AMD EPYC), summing to 2.3 min.", "r²SCAN+rVV10 single point with band energies, 2 runs (80 atoms, 12 k-points): 25 s (bands at 30 k-points) and 48 s (bands at 82 k-points) on 16 vCPUs (AMD EPYC).", "Together these used 74 vCPU-minutes."]}}